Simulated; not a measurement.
{"material": "amorphous SiO₂/largely crystalline HfO₂ with an oxide layer of 75% Lu and 25% P", "family": "dipole layers between amorphous silica and largely crystalline hafnia", "design": {"dopant": "Lu", "codopant": "P", "share": 25}, "added_cations_1e14_per_cm2": {"Lu": 5.44, "P": 1.81}, "method": "Learned potentials made this structure. NEP89 quenched the two films, and PET-MAD relaxed them, and then, with every mass set to 25 u, melted the middle of the stack at 5000 K, held it at 3200 K for 4.5 ps, cooled it to 1400 K in 9 ps and then to 100 K, and relaxed it. r²SCAN at 500 eV (PAW, Γ point, dipole correction) then relaxed it for up to 12 steps, towards 0.12 eV/Å. Atoms tagged 0 stayed where the potentials put them, and those tagged 2 moved as one body. The undoped stacks' and crystalline oxides' values were calculated beforehand in the DFT code, with the same PAW files. A threshold shift is the vacuum step of a blank, which is the same stack with a layer of HfO₂, less this stack's. In trials with P alone, no chain of bonds joined the silica to the hafnia in 3 of 16 cells. The shift of such a cell is that of two separate faces with the oxide between them, and not of a bonded gate stack.", "check_against_measurements": "This method missed its check: for six elements, differences between mean shifts were 0.32 V off, where 0.25 was allowed and predicting no change gives 0.44. That supports a large change's direction, and not its size. The other quantities are unchecked. No measured shift was compared for Lu. No measured shift was compared for P.", "limits": "There is no silicon channel, gate metal or fixed charge, and the layer was put at the interface by hand. The potentials have no explicit long-range electrostatics. PET-MAD's energies favour large dipoles more than r²SCAN's do, so it probably exaggerates differences between layers. The slab's free faces can set its gap. The melt's height is fixed by an assumed volume for each oxide, which the added thickness mostly repeats.", "note": "This is one small glass. Its step scatters from glass to glass by 0.6 to 1.2 V, depending on the layer, so only the mean of many is a prediction. A state's shares are as the DFT code divides it among the atoms, and another division would give other shares.", "zero_of_the_shifts": "The blank only adds HfO₂ to HfO₂, which should shift nothing, yet its vacuum step lies 0.26 ± 0.05 V from that of the stack with no layer, for an unknown cause. So the zero of these shifts is unsure by about that much, and those from the blank were mostly more negative than the measured ones.", "threshold_shift_of_all_cells_V": {"mean": -0.301, "standard_error": 0.088, "cells": 125, "mean_from_the_stack_with_no_layer": -0.046}, "r2SCAN": {"vacuum_step_hafnia_less_silica_eV": -1.306, "slab_gap_eV": 3.626, "highest_filled_state_shares": {"Si": 0.01, "O": 0.85, "Hf": 0.02, "Lu": 0.13, "P": 0.0}, "lowest_empty_state_shares": {"Si": 0.0, "O": 0.4, "Hf": 0.6, "Lu": 0.0, "P": 0.0}, "threshold_shift_V": -0.067, "largest_force_left_eV_per_angstrom": 0.102, "dopants": {"Lu": {"effective_coordination_number": 4.92, "oxygen_bond_angstrom": 2.188, "share_of_its_oxygens_on_Si": 0.24, "share_of_its_oxygens_on_Hf": 0.6}, "P": {"effective_coordination_number": 3.93, "oxygen_bond_angstrom": 1.536, "share_of_its_oxygens_on_Si": 0.0, "share_of_its_oxygens_on_Hf": 0.62}}, "Si_O_Si_bridges": 43, "oxygens_on_one_Si": 9, "O_O_bonds": 0}, "structure_from_the_learned_potentials": {"cell_angstrom": [10.5, 10.5, 29.0], "elements": "Si Si Si O Si O Si O O O O Si Si Si Si O O Si O Si Si O O Si O Si O O Si O O Si O Si O Si Si O Si Si Si O O O O O O O O Si O O O O Si O O O O O O O O O O O O O O O O O O Hf Hf O O O O O O O O O Hf O O O O O O O O Hf O O O Hf O Hf O O Hf O Hf Hf Hf O O O Hf O O Hf Hf O O Hf O O Hf Hf O O O Hf Hf O O Hf Hf O Hf O O O O Hf Hf O O Hf O O Lu O Lu Lu P O O O Lu O O O Lu Lu O O O O O P O O", "tags": "1011110001110111010111011010011010000100011100000101010010010000010101112111121121112221222121112212112211222222221122221121211112112121121212211111111111111111111111", "positions_angstrom": [[3.659, 5.739, 10.902], [4.583, 10.281, 5.977], [5.881, 7.507, 11.071], [2.965, 0.037, 12.265], [9.384, 9.188, 13.128], [8.383, 3.914, 9.927], [7.96, 3.932, 8.362], [3.571, 0.845, 5.219], [2.392, 4.998, 7.481], [6.624, 6.473, 15.482], [5.909, 7.01, 9.509], [8.619, 6.576, 11.867], [2.43, 1.911, 5.736], [2.418, 0.908, 11.103], [4.744, 2.902, 10.367], [3.092, 0.603, 9.672], [4.439, 0.126, 7.58], [1.702, 3.692, 11.962], [9.932, 1.533, 7.235], [9.156, 3.649, 11.368], [10.111, 10.383, 10.421], [4.454, 6.906, 11.705], [4.771, 2.489, 8.757], [1.443, 8.987, 14.674], [4.669, 4.481, 10.582], [3.667, 1.329, 8.381], [3.182, 6.382, 9.519], [2.744, 3.464, 5.307], [8.448, 7.494, 6.533], [9.039, 5.065, 12.188], [2.668, 9.97, 15.037], [3.612, 7.319, 6.264], [1.568, 3.399, 13.534], [7.721, 10.218, 5.795], [0.664, 5.128, 5.615], [2.115, 6.365, 8.312], [6.062, 6.389, 8.002], [8.545, 2.382, 12.096], [2.249, 4.91, 5.856], [8.604, 1.15, 8.089], [9.87, 1.815, 5.631], [0.815, 0.816, 10.9], [0.17, 9.065, 9.668], [9.078, 7.069, 10.379], [9.361, 3.34, 5.294], [0.924, 1.578, 5.166], [7.606, 2.42, 7.904], [9.434, 7.773, 7.811], [8.337, 8.736, 5.493], [10.081, 7.599, 9.252], [4.711, 6.505, 7.142], [2.418, 5.126, 11.729], [7.852, 10.403, 7.408], [9.166, 9.896, 11.642], [9.651, 4.77, 6.037], [9.295, 4.494, 7.61], [0.71, 6.474, 9.063], [6.132, 10.405, 5.45], [3.072, 6.178, 5.207], [7.021, 6.691, 11.871], [4.128, 8.732, 5.677], [7.008, 7.414, 7.227], [8.808, 6.131, 5.703], [6.715, 4.896, 7.992], [2.352, 7.602, 7.273], [0.367, 5.308, 15.859], [8.712, 0.802, 5.052], [2.154, 7.55, 14.36], [2.51, 1.845, 7.363], [9.024, 0.764, 9.585], [2.805, 2.215, 16.165], [0.309, 3.553, 11.163], [8.63, 1.607, 23.875], [1.903, 6.697, 16.178], [2.673, 10.408, 19.997], [2.79, 5.712, 19.369], [5.221, 8.855, 15.117], [8.6, 3.358, 21.92], [5.82, 0.5, 13.621], [10.215, 5.408, 20.204], [0.946, 8.593, 23.948], [3.264, 7.723, 17.243], [8.572, 4.138, 16.315], [0.62, 8.517, 16.034], [4.755, 5.096, 22.405], [8.634, 8.6, 23.884], [8.598, 10.347, 21.928], [4.433, 1.406, 20.349], [5.875, 3.349, 22.108], [3.385, 1.6, 23.887], [8.603, 6.858, 21.919], [0.866, 3.69, 17.83], [0.63, 6.852, 22.119], [0.404, 1.806, 18.527], [5.871, 9.293, 17.486], [1.771, 8.652, 20.107], [3.386, 8.591, 23.875], [7.344, 6.849, 23.501], [10.275, 2.304, 15.845], [10.01, 5.104, 22.406], [9.707, 8.118, 19.835], [4.523, 8.677, 20.319], [7.339, 3.353, 23.501], [3.351, 6.829, 21.927], [8.305, 6.635, 19.854], [3.97, 9.474, 16.568], [10.01, 8.599, 22.418], [3.345, 10.352, 21.93], [3.346, 3.34, 21.921], [3.384, 5.087, 23.881], [10.011, 1.601, 22.413], [0.944, 1.602, 23.943], [0.941, 5.101, 23.939], [7.342, 10.351, 23.509], [4.594, 6.743, 19.445], [0.673, 6.783, 17.969], [0.623, 3.351, 22.122], [2.095, 10.347, 23.518], [6.195, 8.597, 23.932], [0.624, 10.348, 22.135], [1.25, 6.788, 19.941], [1.463, 3.601, 15.506], [6.189, 5.1, 23.93], [9.842, 1.848, 20.227], [8.631, 5.108, 23.872], [9.863, 5.066, 17.666], [6.873, 7.548, 17.055], [1.984, 1.812, 19.695], [6.906, 1.478, 19.564], [2.094, 6.843, 23.512], [9.991, 8.69, 17.739], [8.34, 9.145, 16.787], [4.754, 1.601, 22.411], [2.971, 5.049, 15.763], [6.192, 1.606, 23.934], [3.687, 10.366, 18.373], [5.023, 5.016, 20.332], [4.762, 8.595, 22.408], [8.126, 2.839, 19.875], [5.87, 10.35, 22.124], [4.564, 3.163, 17.646], [2.094, 3.347, 23.509], [5.876, 6.845, 22.11], [5.404, 6.176, 17.749], [5.72, 10.282, 19.388], [6.689, 7.59, 19.394], [4.509, 9.487, 13.189], [5.156, 5.12, 15.953], [4.352, 2.348, 16.331], [4.954, 0.945, 16.361], [7.773, 1.808, 15.708], [0.384, 9.557, 13.605], [6.82, 10.401, 15.436], [8.931, 2.332, 17.902], [5.01, 3.144, 15.215], [9.282, 7.584, 12.952], [7.186, 0.752, 12.112], [3.657, 3.337, 19.653], [8.205, 9.911, 13.885], [8.694, 6.808, 17.764], [2.823, 2.583, 11.206], [5.908, 9.061, 11.495], [0.473, 10.384, 18.167], [8.835, 2.631, 16.333], [8.095, 4.696, 19.082], [5.674, 1.974, 11.177]]}, "structure_after_r2SCAN": {"cell_angstrom": [10.5, 10.5, 29.0], "elements": "Si Si Si O Si O Si O O O O Si Si Si Si O O Si O Si Si O O Si O Si O O Si O O Si O Si O Si Si O Si Si Si O O O O O O O O Si O O O O Si O O O O O O O O O O O O O O O O O O Hf Hf O O O O O O O O O Hf O O O O O O O O Hf O O O Hf O Hf O O Hf O Hf Hf Hf O O O Hf O O Hf Hf O O Hf O O Hf Hf O O O Hf Hf O O Hf Hf O Hf O O O O Hf Hf O O Hf O O Lu O Lu Lu P O O O Lu O O O Lu Lu O O O O O P O O", "tags": "1011110001110111010111011010011010000100011100000101010010010000010101112111121121112221222121112212112211222222221122221121211112112121121212211111111111111111111111", "positions_angstrom": [[3.652, 5.716, 10.898], [4.583, 10.281, 5.977], [5.883, 7.481, 11.062], [2.944, 0.014, 12.247], [9.377, 9.133, 13.116], [8.378, 3.901, 9.921], [7.96, 3.932, 8.362], [3.571, 0.845, 5.219], [2.392, 4.998, 7.481], [6.643, 6.317, 15.459], [5.91, 6.994, 9.505], [8.61, 6.53, 11.844], [2.43, 1.911, 5.736], [2.41, 0.88, 11.08], [4.689, 2.874, 10.386], [3.081, 0.573, 9.651], [4.439, 0.126, 7.58], [1.695, 3.662, 11.917], [9.932, 1.533, 7.235], [9.159, 3.618, 11.348], [10.1, 10.364, 10.423], [4.451, 6.89, 11.693], [4.771, 2.489, 8.757], [1.396, 8.886, 14.684], [4.664, 4.46, 10.593], [3.667, 1.329, 8.381], [3.178, 6.374, 9.523], [2.744, 3.464, 5.307], [8.448, 7.494, 6.533], [9.029, 5.024, 12.177], [2.621, 9.854, 15.064], [3.612, 7.319, 6.264], [1.563, 3.289, 13.466], [7.721, 10.218, 5.795], [0.664, 5.128, 5.615], [2.115, 6.365, 8.312], [6.062, 6.389, 8.002], [8.554, 2.348, 12.071], [2.249, 4.91, 5.856], [8.604, 1.15, 8.089], [9.87, 1.815, 5.631], [0.809, 0.798, 10.888], [0.153, 9.036, 9.687], [9.037, 7.014, 10.343], [9.361, 3.34, 5.294], [0.924, 1.578, 5.166], [7.606, 2.42, 7.904], [9.434, 7.773, 7.811], [8.337, 8.736, 5.493], [10.067, 7.574, 9.254], [4.711, 6.505, 7.142], [2.411, 5.102, 11.728], [7.852, 10.403, 7.408], [9.159, 9.88, 11.649], [9.651, 4.77, 6.037], [9.295, 4.494, 7.61], [0.708, 6.463, 9.058], [6.132, 10.405, 5.45], [3.072, 6.178, 5.207], [7.01, 6.663, 11.877], [4.128, 8.732, 5.677], [7.008, 7.414, 7.227], [8.808, 6.131, 5.703], [6.715, 4.896, 7.992], [2.352, 7.602, 7.273], [0.347, 5.119, 15.835], [8.712, 0.802, 5.052], [2.065, 7.447, 14.302], [2.51, 1.845, 7.363], [9.022, 0.745, 9.581], [2.776, 2.047, 16.106], [0.31, 3.534, 11.109], [8.548, 1.287, 23.793], [1.864, 6.53, 16.091], [2.554, 10.168, 19.884], [2.786, 5.426, 19.27], [5.196, 8.728, 15.012], [8.518, 3.037, 21.839], [5.82, 0.426, 13.616], [10.188, 5.127, 20.056], [0.864, 8.273, 23.867], [3.298, 7.47, 17.117], [8.566, 3.959, 16.329], [0.594, 8.388, 16.047], [4.673, 4.775, 22.323], [8.552, 8.279, 23.803], [8.515, 10.026, 21.847], [4.36, 1.097, 20.262], [5.792, 3.028, 22.027], [3.302, 1.279, 23.805], [8.521, 6.537, 21.837], [0.852, 3.442, 17.766], [0.548, 6.531, 22.038], [0.376, 1.569, 18.476], [5.876, 9.101, 17.393], [1.797, 8.338, 20.07], [3.304, 8.27, 23.793], [7.262, 6.528, 23.419], [10.24, 2.132, 15.744], [9.928, 4.783, 22.324], [9.706, 7.856, 19.885], [4.516, 8.342, 20.259], [7.257, 3.032, 23.419], [3.269, 6.508, 21.845], [8.265, 6.377, 19.796], [3.961, 9.25, 16.498], [9.928, 8.278, 22.336], [3.263, 10.032, 21.848], [3.264, 3.019, 21.839], [3.302, 4.766, 23.799], [9.929, 1.28, 22.331], [0.862, 1.281, 23.861], [0.859, 4.781, 23.857], [7.26, 10.03, 23.427], [4.585, 6.455, 19.378], [0.704, 6.594, 17.936], [0.54, 3.03, 22.041], [2.013, 10.026, 23.436], [6.113, 8.276, 23.851], [0.542, 10.028, 22.053], [1.272, 6.503, 19.921], [1.443, 3.435, 15.443], [6.107, 4.779, 23.848], [9.789, 1.572, 20.147], [8.549, 4.787, 23.79], [9.898, 4.864, 17.661], [6.916, 7.362, 17.041], [1.942, 1.628, 19.634], [6.856, 1.22, 19.528], [2.012, 6.522, 23.43], [10.025, 8.474, 17.799], [8.388, 8.999, 16.876], [4.672, 1.28, 22.329], [2.938, 4.884, 15.682], [6.11, 1.285, 23.852], [3.649, 10.051, 18.329], [4.993, 4.715, 20.259], [4.68, 8.274, 22.326], [8.08, 2.58, 19.777], [5.788, 10.029, 22.042], [4.56, 3.008, 17.553], [2.012, 3.026, 23.428], [5.794, 6.525, 22.028], [5.455, 5.954, 17.707], [5.682, 9.993, 19.362], [6.699, 7.408, 19.33], [4.502, 9.436, 13.134], [5.14, 4.95, 15.894], [4.32, 2.176, 16.253], [4.917, 0.775, 16.342], [7.729, 1.683, 15.624], [0.363, 9.507, 13.622], [6.798, 10.253, 15.444], [8.902, 2.06, 17.823], [4.955, 2.961, 15.119], [9.308, 7.532, 12.906], [7.166, 0.724, 12.102], [3.627, 3.067, 19.561], [8.181, 9.791, 13.897], [8.73, 6.606, 17.747], [2.839, 2.563, 11.157], [5.913, 9.044, 11.443], [0.628, 10.115, 18.317], [8.816, 2.455, 16.271], [8.012, 4.458, 19.045], [5.639, 1.941, 11.176]]}, "run_times": ["melt and quench of 2 cells with the learned potential PET-MAD, 64 runs (166 atoms): 4,031 to 7,036 s each on 4 vCPUs (AMD EPYC).", "r²SCAN relaxation, 126 runs (166 atoms): 109 to 1,159 s each on 16 vCPUs (AMD EPYC, Intel Xeon).", "HSE06 single point, 4 runs (166 atoms): 487 to 1,197 s each on 16 vCPUs (AMD EPYC, Intel Xeon)."]}